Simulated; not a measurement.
{"formula": "Au8In3Ge2", "space_group": "C2/m", "property": "electric field gradients and quadrupole couplings", "method": {"name": "r²SCAN", "program": "dft", "known_error": "These runs use's own PAW data, which differ from the ground state's."}, "notes": ["The gradients are for atoms at rest. Vzz is the tensor's principal value of largest size. A coupling is the size of eQVzz/h, for the isotope's tabulated quadrupole moment Q (Stone, IAEA, INDC(NDS)-0833, 2021). A site's number counts its element's sites in the structure's order.", "Spin–orbit coupling is left out, which can move the gradients at and beside Au and In. In our tests it moved some heavy elements' by next to nothing, and Bi's in Bi₂Se₃ by over half."], "caution": "Some of these results are doubtful; see the notes after them.", "structure": {"cell": {"a": 9.871, "b": 9.211, "c": 5.978, "beta": 100.49}, "sites": [["Au", "4i", 0.137, 0, 0.6077], ["Au", "4i", 0.417, 0, 0.749], ["Au", "8j", 0.2007, 0.2259, 0.2165], ["In", "2a", 0, 0, 0], ["In", "4h", 0, 0.2675, 0.5], ["Ge", "4i", 0.3206, 0, 0.1271]], "relaxed_in": "r²SCAN", "starting_structure": "a calculated one from the Alexandria database"}, "values": {"sites": {"Au1": {"Vzz_1e21_V_per_m2": -20.4, "asymmetry": 0.6, "Vzz_axis": "towards a neighbouring Au", "isotope": "197Au", "quadrupole_coupling_size_MHz": 270, "highest_NQR_line_MHz": 143}, "Au2": {"Vzz_1e21_V_per_m2": 18.7, "asymmetry": 0.13, "Vzz_axis": "at 72° to its shortest bond (to Ge)", "isotope": "197Au", "quadrupole_coupling_size_MHz": 247, "highest_NQR_line_MHz": 124}, "Au3": {"Vzz_1e21_V_per_m2": -23.3, "asymmetry": 0.51, "Vzz_axis": "towards a neighbouring Ge", "isotope": "197Au", "quadrupole_coupling_size_MHz": 308, "highest_NQR_line_MHz": 160}, "In1": {"Vzz_1e21_V_per_m2": 2.28, "asymmetry": 0.45, "isotope": "115In", "quadrupole_coupling_size_MHz": 42.6, "highest_NQR_line_MHz": 6.98}, "In2": {"Vzz_1e21_V_per_m2": 16.4, "asymmetry": 0.09, "isotope": "115In", "quadrupole_coupling_size_MHz": 306, "highest_NQR_line_MHz": 51.0}, "Ge": {"Vzz_1e21_V_per_m2": 13.3, "asymmetry": 0.23, "isotope": "73Ge", "quadrupole_coupling_size_MHz": 62.9, "highest_NQR_line_MHz": 10.4}}}, "ground_state": {"method": "r²SCAN", "program": "dft", "energy_above_hull_meV_per_atom": 86, "magnetic_order": "none"}, "notes_on_the_results": {"notes": ["By Löwdin's projections in the DFT code, Au1's d orbitals hold 9.70 electrons, and dxy + dx²−y² − (dxz + dyz)/2 − dz² is +0.04, with z along the axis of Vzz; Au2's d orbitals hold 9.61 electrons, and dxy + dx²−y² − (dxz + dyz)/2 − dz² is −0.03, with z along the axis of Vzz; Au3's d orbitals hold 9.68 electrons, and dxy + dx²−y² − (dxz + dyz)/2 − dz² is +0.09, with z along the axis of Vzz. These counts move charge from anions to cations, so they compare only between sites with like neighbours, and to about 0.03 electron. A positive imbalance makes Vzz more positive, but uneven p orbitals, which aren't counted, often outweigh it.", "The gradient at Au1, Au2 and Au3 is less sure than the known error says. Those of linear gold(I) were 11 to 38% too small, and those of square-planar gold(III) up to 1.9 mm/s off, most of all where the measured one is near zero.", "At In1, In2 and Ge, a coarser mesh of k-points may change the gradient by up to a quarter, or by 0.04 × 10²¹ V/m² where it is small.", "The remaining notes are on the crystal's structure and ground state.", "Started from a learned potential's guess instead, DFT relaxes the crystal into another form, with space group C2/m and 20.41 Å³ per atom, which is 8 meV per atom lower, and which the energy above the hull doesn't count."]}, "run_times": {"this_property": ["r²SCAN single point with electric field gradients (13 atoms, 800 k-points): 41 s on 16 vCPUs (Intel Xeon).", "r²SCAN single point with electric field gradients on a coarser k-mesh as a check (13 atoms, 336 k-points): 93 s on 4 vCPUs (Intel Xeon).", "r²SCAN single point (13 atoms, 336 k-points): 57 s on 16 vCPUs (Intel Xeon).", "Together these used 32 vCPU-minutes."]}}